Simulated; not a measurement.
{"formula": "Sc2MgPt4Zn", "space_group": "R-3m", "property": "electric field gradients and quadrupole couplings", "method": {"name": "r²SCAN", "program": "dft", "known_error": "These runs use's own PAW data, which differ from the ground state's."}, "notes": ["The gradients are for atoms at rest. Vzz is the tensor's principal value of largest size. A coupling is the size of eQVzz/h, for the isotope's tabulated quadrupole moment Q (Stone, IAEA, INDC(NDS)-0833, 2021). A site's number counts its element's sites in the structure's order.", "Spin–orbit coupling is left out, which can move the gradients at and beside Pt. In our tests it moved some heavy elements' by next to nothing, and Bi's in Bi₂Se₃ by over half."], "caution": "Some of these results are doubtful; see the notes after them.", "structure": {"cell": {"a": 4.513, "c": 22.107}, "sites": [["Sc", "6c", 0, 0, 0.2485], ["Mg", "3a", 0, 0, 0], ["Pt", "6c", 0, 0, 0.1251], ["Pt", "6c", 0, 0, 0.3756], ["Zn", "3b", 0, 0, 0.5]], "relaxed_in": "r²SCAN", "starting_structure": "a calculated one from the Alexandria database"}, "values": {"sites": {"Sc": {"Vzz_1e21_V_per_m2": 0.14, "asymmetry": 0.0, "isotope": "45Sc", "quadrupole_coupling_size_MHz": 0.725, "highest_NQR_line_MHz": 0.155}, "Mg": {"Vzz_1e21_V_per_m2": 0.0}, "Pt1": {"Vzz_1e21_V_per_m2": 3.8, "asymmetry": 0.0, "Vzz_axis": "along c (along its bonds to Mg and Sc)"}, "Pt2": {"Vzz_1e21_V_per_m2": -3.62, "asymmetry": 0.0, "Vzz_axis": "along c (along its bonds to Sc and Zn)"}, "Zn": {"Vzz_1e21_V_per_m2": -0.24, "asymmetry": 0.0, "isotope": "67Zn", "quadrupole_coupling_size_MHz": 0.717, "highest_NQR_line_MHz": 0.215}}}, "ground_state": {"method": "r²SCAN", "program": "dft", "energy_above_hull_meV_per_atom": 40, "magnetic_order": "none"}, "notes_on_the_results": {"notes": ["By Löwdin's projections in the DFT code, Pt1's d orbitals hold 9.17 electrons, and dxy + dx²−y² − (dxz + dyz)/2 − dz² is −0.01, with z along the axis of Vzz; Pt2's d orbitals hold 9.19 electrons, and dxy + dx²−y² − (dxz + dyz)/2 − dz² is +0.01, with z along the axis of Vzz. These counts move charge from anions to cations, so they compare only between sites with like neighbours, and to about 0.03 electron. A positive imbalance makes Vzz more positive, but uneven p orbitals, which aren't counted, often outweigh it.", "At Mg, Vzz is under 0.005 in size, and is counted as zero.", "The gradient at Pt1 and Pt2 is what is left of large parts that cancel.", "At Sc and Zn, a coarser mesh of k-points may change the gradient by up to a quarter, or by 0.04 × 10²¹ V/m² where it is small.", "We haven't compared a gradient at Pt1 and Pt2 with measurement, so the known error doesn't cover it."]}, "run_times": {"this_property": ["r²SCAN single point with electric field gradients (8 atoms, 2,916 k-points): 66 s on 4 vCPUs (Intel Xeon).", "r²SCAN single point with electric field gradients on a coarser k-mesh as a check (8 atoms, 1,372 k-points): 66 s on 4 vCPUs (Intel Xeon).", "r²SCAN single point (8 atoms, 864 k-points): 25 s on 4 vCPUs (AMD EPYC).", "Together these used 10 vCPU-minutes."]}}